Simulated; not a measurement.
{"material": "amorphous Si₇₅Ca₂₅ oxynitride with 32% N", "family": "silicate glasses and oxynitrides", "design": {"base": "Si", "second": "Ca", "second_percent": 25, "third": null, "third_percent": 0, "fourth": null, "fourth_percent": 0, "nitrogen": 32}, "nominal_atomic_percent": {"Ca": 9.97, "N": 19.24, "O": 40.89, "Si": 29.9}, "method": "One cell of this glass, which learned potentials quenched from the melt and DFT then relaxed. One cell's values scatter about the glass's. Springs kept the hot anions from pairing. So fast a quench leaves more disorder than a real glass has, and the composition may really crystallise or unmix. VASP then calculated the cells in r²SCAN+rVV10 at one k-point, without spin. A cell counts as relaxed if no force is over 0.15 eV/Å. A learned potential proposes how the ions follow a strain or a field, and directions in which it slides are pinned. That can leave one cell's modulus a fifth too high. The moduli are Voigt's averages, an upper bound. Neighbours are counted within 1.32 times the cation's usual distance to its three nearest anions, and their means are over the cations. The mean bond length averages each kind of bond's median. The formation energy is from the elements' crystals and molecules, whose runs had their own cutoff and k-meshes, with no correction. The electrons' responses are plain r²SCAN's. The spectrum is of independent electrons on a finer mesh, with the empty bands raised by HSE06's shift. Tauc's line is fitted where α is 30,000 to 200,000 per cm, and no gap is given where it ends well below the cells' lowest transitions. The index is at 633 nm, from ε∞ in a finite field, with that spectrum's dispersion.", "check_against_measurements": {"summary": "Against measurements on dense films and bulk glasses of oxides and oxynitrides, this method's mean error, and its root-mean-square error in a change, were: density 1% low and 5% (45 cases); Young's modulus 18% low and 21% (29 cases); index 1% high and 3% (34 cases); dielectric constant κ 3% low and 37% (76 cases); Tauc gap 13% low and 23% (31 cases, and 1 with no value). Over amorphous materials of all sorts, they were 1% high and 2% for 50 bond lengths, and 1% high and 13% for 53 coordination numbers. No formation energy or thermal conductivity was compared.", "properties": {"density": {"bar": "met", "least_change_taken_as_resolved": "12%"}, "Young's modulus": {"bar": "missed, with an error in a change of 21% (23% among films), against a bar of 11% and 64% for predicting no change", "least_change_taken_as_resolved": "26%"}, "refractive index": {"bar": "missed, with an error in a change of 4.1% among films, against a bar of 3.5% and 19% for predicting no change", "least_change_taken_as_resolved": "7%"}, "dielectric constant κ": {"bar": "missed, with an error in a change of 37% (45% among films), against a bar of 15% and 90% for predicting no change", "least_change_taken_as_resolved": "45%"}, "Tauc gap": {"bar": "missed, with an error in a change of 23%, against a bar of 9% and 39% for predicting no change", "least_change_taken_as_resolved": "26%"}, "mean bond length": {"bar": "missed, with an error in a change of 2.7% among films, against a bar of 2% and 22% for predicting no change", "least_change_taken_as_resolved": "4%"}, "mean coordination number": {"bar": "missed, with an error in a change of 13% (15% among films), against a bar of 10% and 69% for predicting no change", "least_change_taken_as_resolved": "17%"}}}, "atoms_in_the_cell": {"Ca": 10, "N": 20, "O": 42, "Si": 31}, "density_g_per_cm3": 2.709, "youngs_modulus_gpa": 91.177, "mean_coordination": 4.488, "mean_bond_length_angstrom": 1.919, "formation_energy_ev_per_atom": -2.419, "static_dielectric_constant": 8.232, "refractive_index": 1.707, "tauc_gap_ev": 5.501, "bulk_modulus_gpa": 59.154, "shear_modulus_gpa": 36.673, "electronic_dielectric_constant": 2.856, "hse06_gap_between_levels_at_gamma_ev": 4.392, "failures": [], "structure_from_the_learned_potential": {"cubic_cell_side_angstrom": 11.126, "positions_angstrom": {"Ca": [[9.665, 4.171, 7.332], [2.432, 8.9, 7.339], [4.069, 4.826, 0.599], [5.954, 0.43, 10.328], [10.203, 9.414, 5.48], [1.527, 4.869, 8.907], [6.636, 7.445, 4.95], [6.108, 3.663, 3.848], [1.682, 11.116, 4.251], [9.368, 0.876, 2.537]], "N": [[1.878, 6.636, 4.797], [4.01, 1.218, 4.679], [10.321, 1.282, 7.377], [7.151, 7.553, 1.03], [2.346, 7.884, 9.786], [9.181, 6.364, 7.927], [8.291, 3.235, 11.063], [0.533, 7.407, 7.245], [10.799, 3.427, 9.241], [6.65, 7.092, 9.246], [1.36, 0.956, 8.611], [7.633, 10.329, 2.118], [10.466, 3.693, 1.03], [3.808, 2.34, 7.666], [0.957, 4.617, 6.609], [1.457, 1.745, 5.829], [5.102, 0.341, 2.142], [6.289, 5.12, 0.065], [4.126, 3.071, 2.579], [4.429, 5.144, 5.415]], "O": [[5.693, 9.577, 4.045], [4.665, 7.244, 11.097], [5.821, 2.85, 9.712], [6.682, 8.755, 7.201], [3.798, 9.774, 0.277], [1.644, 3.681, 4.032], [8.159, 2.097, 5.973], [9.365, 9.011, 7.678], [8.172, 2.966, 2.681], [8.005, 10.61, 6.272], [9.628, 8.787, 1.26], [0.084, 10.666, 2.37], [10.396, 3.126, 5.288], [10.225, 1.336, 10.388], [8.71, 5.455, 1.806], [3.865, 0.828, 9.934], [7.455, 10.557, 9.01], [9.973, 0.517, 4.711], [6.578, 5.765, 3.347], [0.143, 8.358, 3.397], [4.448, 7.47, 4.209], [6.744, 5.914, 6.775], [3.159, 9.503, 5.284], [7.616, 4.496, 8.797], [4.717, 9.029, 9.158], [5.83, 0.986, 6.605], [0.813, 5.928, 11.023], [10.716, 7.881, 9.729], [0.336, 5.894, 2.452], [8.188, 7.779, 3.201], [3.325, 5.499, 2.941], [3.457, 11.125, 7.301], [1.934, 4.098, 1.428], [4.605, 7.21, 7.298], [0.821, 10.326, 6.403], [3.306, 3.874, 9.865], [0.961, 8.464, 0.881], [3.367, 9.346, 2.723], [10.574, 6.393, 4.962], [6.926, 0.772, 4.156], [2.722, 0.66, 2.199], [4.929, 4.752, 8.14]], "Si": [[7.57, 6.457, 2.321], [7.907, 9.797, 7.726], [0.537, 4.91, 1.184], [6.983, 3.948, 10.228], [0.493, 6.797, 3.763], [7.171, 0.804, 5.769], [8.781, 3.864, 1.516], [0.828, 0.716, 6.962], [4.02, 1.464, 3.036], [6.266, 6.77, 10.909], [0.972, 3.303, 5.503], [7.612, 6.049, 8.244], [4.106, 9.053, 4.137], [9.962, 2.976, 10.65], [8.107, 8.785, 1.8], [5.653, 8.058, 8.262], [10.978, 1.723, 8.941], [11.064, 9.158, 1.927], [5.064, 5.651, 6.835], [3.695, 10.546, 1.676], [3.076, 1.029, 8.593], [0.93, 7.605, 10.619], [9.773, 1.685, 5.793], [3.757, 8.457, 10.416], [4.443, 3.369, 8.845], [10.248, 7.614, 8.169], [6.355, 10.778, 3.077], [2.731, 3.952, 2.878], [4.191, 1.212, 6.342], [0.737, 6.207, 6.089], [3.495, 6.144, 4.443]]}}, "structure_relaxed_by_dft": {"cubic_cell_side_angstrom": 11.087, "positions_angstrom": {"Ca": [[9.63, 4.123, 7.308], [2.421, 8.86, 7.306], [4.035, 4.878, 0.594], [5.942, 0.453, 10.309], [10.116, 9.363, 5.422], [1.523, 4.873, 8.858], [6.638, 7.446, 4.947], [6.124, 3.65, 3.861], [1.689, 11.034, 4.226], [9.373, 0.902, 2.487]], "N": [[1.878, 6.609, 4.789], [3.967, 1.188, 4.653], [10.27, 1.274, 7.34], [7.132, 7.548, 1.043], [2.34, 7.797, 9.733], [9.17, 6.323, 7.893], [8.253, 3.21, 11.047], [0.557, 7.363, 7.257], [10.762, 3.397, 9.221], [6.64, 7.072, 9.216], [1.334, 0.91, 8.59], [7.638, 10.333, 2.096], [10.426, 3.663, 1.054], [3.761, 2.331, 7.652], [0.937, 4.584, 6.582], [1.459, 1.717, 5.81], [5.082, 0.339, 2.102], [6.263, 5.107, 0.078], [4.144, 3.074, 2.571], [4.411, 5.105, 5.394]], "O": [[5.692, 9.547, 4.007], [4.661, 7.233, 11.074], [5.794, 2.827, 9.69], [6.65, 8.73, 7.165], [3.728, 9.733, 0.26], [1.644, 3.657, 4.004], [8.115, 2.108, 5.941], [9.327, 8.975, 7.635], [8.134, 2.973, 2.702], [7.964, 10.583, 6.237], [9.616, 8.757, 1.245], [0.111, 10.65, 2.328], [10.362, 3.104, 5.24], [10.162, 1.305, 10.363], [8.699, 5.46, 1.797], [3.845, 0.839, 9.929], [7.417, 10.532, 8.979], [9.918, 0.499, 4.667], [6.59, 5.758, 3.377], [0.164, 8.354, 3.381], [4.454, 7.439, 4.185], [6.731, 5.888, 6.751], [3.164, 9.453, 5.276], [7.603, 4.47, 8.782], [4.695, 8.999, 9.129], [5.786, 0.999, 6.582], [0.781, 5.891, 10.981], [10.663, 7.875, 9.711], [0.331, 5.881, 2.45], [8.185, 7.792, 3.211], [3.316, 5.494, 2.915], [3.425, 11.072, 7.289], [1.931, 4.072, 1.414], [4.583, 7.174, 7.273], [0.787, 10.258, 6.36], [3.286, 3.887, 9.844], [0.994, 8.417, 0.88], [3.346, 9.332, 2.712], [10.528, 6.414, 4.957], [6.878, 0.795, 4.13], [2.698, 0.684, 2.176], [4.938, 4.721, 8.12]], "Si": [[7.561, 6.458, 2.333], [7.876, 9.771, 7.693], [0.528, 4.882, 1.194], [6.952, 3.927, 10.207], [0.5, 6.788, 3.756], [7.121, 0.817, 5.742], [8.743, 3.863, 1.528], [0.815, 0.683, 6.935], [4.009, 1.466, 3.017], [6.262, 6.753, 10.882], [0.974, 3.274, 5.473], [7.599, 6.021, 8.219], [4.106, 9.02, 4.114], [9.923, 2.954, 10.629], [8.098, 8.78, 1.794], [5.631, 8.028, 8.234], [10.923, 1.689, 8.915], [11.05, 9.133, 1.904], [5.053, 5.614, 6.81], [3.662, 10.527, 1.648], [3.047, 1.015, 8.586], [0.921, 7.561, 10.577], [9.726, 1.672, 5.752], [3.729, 8.414, 10.375], [4.416, 3.351, 8.826], [10.221, 7.587, 8.146], [6.341, 10.759, 3.04], [2.739, 3.934, 2.86], [4.137, 1.207, 6.318], [0.732, 6.184, 6.082], [3.492, 6.119, 4.428]]}}, "run_times": ["melt and quench on the learned potential PET-MAD-S 1.6 (with VASP's single points, to correct its pressure), 6 runs (95 to 103 atoms): 7,524 to 8,215 s each on 4 vCPUs (AMD EPYC).", "r²SCAN+rVV10 relaxation in VASP, 6 runs (95 to 103 atoms): 365 to 679 s each on 16 vCPUs (AMD EPYC).", "r²SCAN response to a field in VASP, 4 runs (95 to 103 atoms): 1,269 to 2,662 s each on 16 vCPUs (AMD EPYC, Intel Xeon).", "r²SCAN+rVV10 force constants in VASP, 4 runs (95 to 103 atoms): 347 to 1,013 s each on 16 vCPUs (AMD EPYC, Intel Xeon).", "r²SCAN+rVV10 elastic constants in VASP, 6 runs (95 to 103 atoms): 556 to 1,451 s each on 16 vCPUs (AMD EPYC, Intel Xeon).", "HSE06 levels in VASP, 4 runs (95 to 103 atoms): 133 to 219 s each on 16 vCPUs (AMD EPYC, Intel Xeon).", "r²SCAN optical spectrum in VASP, 4 runs (95 to 103 atoms): 602 to 961 s each on 16 vCPUs (AMD EPYC)."]}